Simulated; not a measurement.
{"formula": "MgZn3S4", "space_group": "Pm", "property": "orbital make-up of the electronic states", "method": {"name": "r²SCAN, with Löwdin's projections of the states", "program": "our DFT code", "known_error": "In our tests on 61 crystals, our DFT code and VASP agreed within 0.05 eV on a centre and 1 point on a share nine times in ten, but another choice of orbitals often changes a share by 10 to 60% of itself, and typically moves a centre by 0.1 eV, or by 0.3 for an early metal's d and 0.7 for a metal's p."}, "notes": ["Our DFT code projects the states on free atoms' orbitals, made orthogonal by Löwdin's method, and our own script averages over energy, so counts and shares are approximate.", "A shell's centre is the mean energy of the middle 80% of its filled states, over all its element's atoms, and its marks are the means around their 10% and 90% points. Its count includes its share of the bonds, so a formally empty shell has one too.", "In our tests against measurement (in arXiv:1505.05245 and arXiv:2007.11150), r²SCAN put the d states of Zn and Cd 1.6 to 3.2 eV too high.", "Energies are from the valence-band top, and states are counted down to −17 eV. A shell may have gaps between its marks, so its centre is a mean and needn't be a level. Weight in a distant band can pull a mark far out, and the centre too.", "The shares of the highest filled and the lowest empty state are means over any states that are degenerate with them. Those within 0.3 eV can differ, since a flatter band nearby can outweigh that state.", "The remaining notes are on the crystal's structure and ground state.", "The gap in r²SCAN is typically 20 to 30% too narrow, by our tests."], "caution": "Some of these results are doubtful; see the notes after them.", "values": {"filled_shells": {"Zn 3d": {"electrons_per_atom": 10.0, "centre_eV": -5.91, "lower_mark_eV": -6.2, "upper_mark_eV": -5.1}, "S 3p": {"electrons_per_atom": 5.3, "centre_eV": -2.24, "lower_mark_eV": -5.1, "upper_mark_eV": -0.7}}, "shares_within_0.3_eV_of_the_valence_band_top_percent": {"S 3p": 90, "Zn 3d": 8, "the rest": 2}, "shares_within_0.3_eV_of_the_conduction_band_bottom_percent": {"S 3p": 6, "the rest": 93}, "shares_of_the_highest_filled_state_percent": {"S 3p": 90, "Zn 3d": 8, "the rest": 1}, "shares_of_the_lowest_empty_state_percent": {"S 3p": 2, "the rest": 98}}, "structure": {"cell": {"a": 6.308, "b": 3.856, "c": 6.694, "beta": 90.03}, "sites": [["Mg", "1a", 0, 0, 0], ["Zn", "1a", 0.4992, 0, 0.6632], ["Zn", "1b", 0.4993, 0.5, 0.17], ["Zn", "1b", 1, 0.5, 0.5004], ["S", "1a", 0.1276, 0, 0.6577], ["S", "1a", 0.6125, 0, 0.9988], ["S", "1b", 0.1301, 0.5, 0.1768], ["S", "1b", 0.6271, 0.5, 0.5006]], "relaxed_in": "r²SCAN", "starting_structure": "a calculated one from the Alexandria database"}, "ground_state": {"method": "r²SCAN", "program": "our DFT code", "energy_above_hull_meV_per_atom": 19, "magnetic_order": "none"}, "notes_on_the_results": {"notes": ["The rest of the states lies in shells that aren't named, such as most elements' outer s, or in no orbital, as between the atoms. At the conduction-band bottom it is so large that the named shells are a poor description. Most metals' empty p shells aren't projected on, so their neighbours' counts and shares take in part of that weight."]}, "run_times": {"this_property": ["Our DFT code, r²SCAN single point with density of states (8 atoms, 112 k-points, 1,215-point k-mesh for the density of states): 18 s on 16 vCPUs (AMD EPYC)."]}}